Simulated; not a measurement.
{"formula": "Ba2Au3Zn2", "space_group": "Cmcm", "property": "optical response and colour of a metal", "method": {"name": "r²SCAN", "program": "dft", "known_error": "In our tests on 21 metals, its reflectance near 633 nm missed the measured one by 4 percentage points in the median, but by 19 to 28 in copper, TiN and AuAl₂, and in an earlier test by 38 in VN."}, "notes": ["The spectrum is that of independent particles, without local fields or spin–orbit coupling. The free electrons' damping isn't calculated, but taken as 0.1 eV. The transitions between bands are smeared by 0.1 eV, and their lifetimes, which would smooth peaks and dips, are left out.", "A reflectance is a flat surface's at normal incidence, and the colour is that of its mirror reflection in daylight. They and ε are means over polarisations. The film is free-standing and has that mean ε, and the sunlight is AM1.5G. The sphere is far smaller than the wavelength, and a value for a range is a mean over photon energy.", "r²SCAN puts the filled d bands of Au too high, so any transitions from them begin too low, in a true metal by some tenths of an eV.", "The lowest plasmon is taken as the first energy at which ε₁ rises through zero with an ε₂ under 2, or under 5 if that zero is sharp. The strongest peak of energy loss can lie far higher. Over 8 eV ε₁ often grazes zero, so the plasmon can be many eV wide, and another zero could have counted. Its energy hasn't been tested against measurement."], "structure": {"cell": {"a": 4.484, "b": 20.432, "c": 7.831}, "sites": [["Ba", "4c", 0, 0.054, 0.25], ["Ba", "4c", 0, 0.836, 0.25], ["Au", "4c", 0, 0.2164, 0.25], ["Au", "8f", 0, 0.4345, 0.0618], ["Zn", "8f", 0, 0.3149, 0.5761]], "relaxed_in": "r²SCAN", "starting_structure": "a calculated one from the Alexandria database"}, "values": {"unscreened_plasma_energy_of_free_electrons_eV": 3.17, "least_unscreened_plasma_energy_over_polarisations_eV": 3.04, "polarisation_of_plasmon_and_onset": "along a", "lowest_plasmon_eV": 8.36, "interband_onset_eV": null, "reflectance_percent": {"450 nm": 52, "550 nm": 55, "633 nm": 60, "650 nm": 62}, "permittivity_at_633_nm": {"ε1": -7.0, "ε2": 11}, "interband_ε2": {"0.5 eV": 72, "0.75 eV": 45, "1 eV": 32, "1.25 eV": 31, "1.5 eV": 23, "2 eV": 11, "3 eV": 6.0, "5 eV": 5.1}, "plasmonic_quality_−ε1/ε2_at_633_nm": 0.62, "colour_CIELAB": {"L*": 80, "a*": 2, "b*": 4, "C*": 4}, "sunlight_absorbed_by_an_opaque_piece_percent": 38, "daylight_through_a_10_nm_film_percent": 37, "width_of_hyperbolic_range_eV": 0.0, "absorption_of_a_small_sphere_in_water_um2_per_um3": {"400 to 700 nm": 30, "700 to 1350 nm": 5.5}, "mean_interband_ε2_from_800_to_2500_nm": 38}, "ground_state": {"method": "r²SCAN", "program": "dft", "energy_above_hull_meV_per_atom": 25, "magnetic_order": "none"}, "notes_on_the_results": {"notes": ["The free electrons' plasma energy is 3.17 eV (3.4 along a, 3.0 along b and 3.1 along c). The plasmon is given for light polarised along a, where the crystal conducts best. That polarisation's ε₁ first rises through zero at 3.76 eV, but with an ε₂ of 3.6 that is too damped to count as a plasmon. With such a loss a zero counts only if its width is under a fifth of its energy, and this one's width is 1.92 eV. The lowest zero that is sharp, or has little loss, is the plasmon at 8.36 eV. By axis, the lowest plasmons are: none under 8 eV (a zero at 3.76 eV is too damped) along a, none under 8 eV (a zero at 3.88 eV is too damped) along b and 7.21 eV along c.", "Up to 8 eV, the mean ε₂ of the transitions between bands has a local peak of 5.8 at 4.6 eV. For light polarised along a, the ε₂ of the transitions between bands is already over 1 at 0.3 eV, the lowest energy that is looked at, so no onset is given. A clear window, in which it stays under 1 just above the plasmon, is looked for only where the plasmon lies under 5 eV.", "At 633 nm, by axis, ε is −8.4 + 11i along a, −10 + 12i along b and −2.5 + 12i along c. Depending on the polarisation, it reflects 64% along a, 67% along b and 50% along c, a contrast of 17 points.", "Between 0.5 and 5 eV, a small sphere of it in water absorbs with its most prominent peak at 3.76 eV, where its cross-section for each volume is 63 μm² per μm³ and ε is −1.0 + 4.2i for the polarisation that absorbs most. By 5 eV that cross-section has risen further, to 78. The sphere's plasmon needs ε₁ near −3.5 and a small ε₂.", "From 3.77 eV to 5.43 eV, ε₁ is negative for one polarisation and positive for another, and that is the widest of several such stretches. But to count as hyperbolic it has to be larger in size than ε₂ in both, and no such range is 0.05 eV wide. Within that stretch it comes nearest at 4.00 eV, where ε is 1.1 + 3.1i along a, 0.92 + 4.5i along b and −1.9 + 5.2i along c."]}, "run_times": {"this_property": ["r²SCAN single point with independent-particle optics (14 atoms, 200 k-points, 100-point k-mesh for the optics, 223 bands, k·p interpolation between the k-points): 57 s on 16 vCPUs (Intel Xeon)."]}}